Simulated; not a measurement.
{"formula": "AgMnP2Se6", "space_group": "C2", "property": "relaxed structure and formation energy", "method": {"name": "r²SCAN+rVV10", "program": "dft", "known_error": "On layered crystals in our tests, it missed measured formation enthalpies by 0.08 eV per atom and volumes by 1.9% on average. Its competing phases and elements may have used one too. Put on one zero, their energies agreed within 0.13 meV per atom in nine of ten, but about one magnetic run in fifty ended in another state."}, "notes": ["A learned potential took the relaxation's first steps, and DFT finished it. No distortion of lower symmetry was looked for, except any that an order of spins or orbitals brings, so the crystal may be unstable against one.", "The hull is built from a list of measured and predicted phases of these elements, in the same method. Most of those were relaxed by a learned potential and then loosely by DFT, which in a few left the potential's cell as it was.", "In our tests the cohesive energies of 22 transition metals missed by 0.4 eV per atom on average, and a compound carries its elements' errors in proportion.", "The states at the Fermi level are averaged over about 0.1 eV.", "A label such as Se1 counts that element's sites, in the structure's order.", "Through its 6 Se, Ag shares edges with 3 Mn, and corners with 6 P. Through its 6 Se, Mn shares edges with 3 Ag, and corners with 6 P. Through its 3 Se, P shares corners with 3 Ag and 3 Mn.", "Our list of phases has no other structure of this formula, so none was compared.", "Without a U, r²SCAN+rVV10 can turn an insulating sulfide or selenide with moments into a metal, as r²SCAN did GaV₄S₈ in our tests, though most such metals had no gap in HSE06 either.", "r²SCAN+rVV10 can give a metal moments that are too large, or that the real one lacks, and can choose the wrong order."], "values": {"formation_energy_eV_per_atom": -0.32, "energy_above_hull_meV_per_atom": 0, "cohesive_energy_eV_per_atom": 3.31, "band_gap_eV": 0.0, "states_at_fermi_level_per_eV_per_atom": 0.39, "unenhanced_sommerfeld_coefficient_mJ_per_K2_per_mol_of_atoms": 0.91, "density_g_per_cm3": 4.93, "volume_Å3_per_atom": 23.53, "magnetic_order": "ferromagnetic", "kind_of_order_is_decided_in_this_method": true, "net_moment_μB_per_formula_unit": 4.0, "dimensions_of_bonding": 2, "is_polar": true, "nearest_neighbours_Å": {"P–Se": 2.19, "Mn–Se": 2.62, "Ag–Se": 2.83}, "neighbours": {"Ag": "6 Se (4 at 2.83 and 2 at 2.84 Å) [AgSe₆ octahedron, angles 87 to 95°]", "Mn": "6 Se (2 at 2.62, 2 at 2.64 and 2 at 2.66 Å) [MnSe₆ octahedron, angles 82 to 100°]", "P": "3 Se (2 at 2.19 and 1 at 2.20 Å) and 1 P at 2.23 Å", "Se1": "1 P at 2.19 Å, 1 Mn at 2.66 Å and 1 Ag at 2.84 Å", "Se2": "1 P at 2.20 Å, 1 Mn at 2.62 Å and 1 Ag at 2.83 Å", "Se3": "1 P at 2.19 Å, 1 Mn at 2.64 Å and 1 Ag at 2.83 Å"}, "shortest_distances_of_other_pairs_Å": {"Ag–Mn": 3.67}, "lowest_mixture_of_other_formulas": [{"formula": "MnPSe3", "space_group": "R-3", "share_of_atoms": 0.5, "formation_energy_eV_per_atom": -0.504, "structure_is_from": "the Materials Project"}, {"formula": "Ag2PSe3", "space_group": "P2_12_12_1", "share_of_atoms": 0.3, "formation_energy_eV_per_atom": -0.162, "structure_is_from": "the Materials Project"}, {"formula": "P2Se7", "space_group": "P-1", "share_of_atoms": 0.169, "formation_energy_eV_per_atom": -0.041, "structure_is_by_analogy": true}, {"formula": "P2Se3", "space_group": "P2_1/c", "share_of_atoms": 0.031, "formation_energy_eV_per_atom": -0.069, "structure_is_by_analogy": true}], "energy_above_that_mixture_meV_per_atom": -10}, "structure": {"cell": {"a": 6.338, "b": 11.036, "c": 7.018, "beta": 106.5}, "sites": [["Ag", "2a", 0, 0, 0], ["Mn", "2a", 0, 0.3327, 0], ["P", "4c", 0.0527, 0.6657, 0.1658], ["Se", "4c", 0.2269, 0.4946, 0.2576], ["Se", "4c", 0.2347, 0.3254, 0.7474], ["Se", "4c", 0.2491, 0.1791, 0.2548]], "relaxed_in": "r²SCAN+rVV10", "before_relaxation": {"source": "a calculated one, made by putting other elements into a structure from the Materials Project or the Crystallography Open Database and relaxing it with the learned potential PET-OMat", "space_group": "C2", "cell": {"a": 6.395, "b": 11.167, "c": 7.683, "beta": 105.32}, "sites": [["Ag", "2a", 0, 0, 0], ["Mn", "2a", 0, 0.3331, 0], ["P", "4c", 0.0485, 0.6662, 0.1511], ["Se", "4c", 0.2098, 0.4898, 0.2296], ["Se", "4c", 0.2288, 0.3219, 0.7688], ["Se", "4c", 0.2396, 0.1873, 0.2305]]}}, "notes_on_the_results": {"notes": ["The strongest bonds, judged by their lengths, form layers, and the shortest contact between those is Se–Se at 3.84 Å.", "The formation energy is relative to fcc Ag, antiferromagnetic δ-Mn (lower in r²SCAN+rVV10 than its usual form), black P (measured enthalpies usually start from red P or else from white P, which lies higher) and trigonal Se."]}, "run_times": {"relaxation_and_ground_state": ["r²SCAN+rVV10 single point (10 atoms, 40 k-points, spin-polarised): 33 s on 4 vCPUs (Intel Xeon).", "r²SCAN+rVV10 single point, 14 runs (spin-polarised): from 18 s (10 atoms, 180 k-points, light settings) to 79 s (40 atoms, 48 k-points, light settings) on 16 vCPUs (AMD EPYC), summing to 8.5 min.", "r²SCAN+rVV10 relaxation, 7 runs (spin-polarised): from 43 s (10 atoms, 360 k-points, 3 steps) to 4.3 min (40 atoms, 128 k-points, 6 steps) on 16 vCPUs (AMD EPYC), summing to 17 min.", "r²SCAN+rVV10 single point with band energies, 2 runs (10 atoms, 8×8×8 k-mesh, spin-polarised): 47 s (bands at 16 k-points) and 70 s (bands at 257 k-points) on 16 vCPUs (AMD EPYC).", "Together these used 7.3 vCPU-hours."]}}